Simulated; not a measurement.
{"formula": "Sr3AlAs3", "space_group": "Cmce", "property": "point defect", "of": {"defect": "Mg on Al's site"}, "method": {"name": "HSE06 supercell at one k-point, with the atoms held where r²SCAN+rVV10 left them after a search in PBEsol, and corrected for its size", "program": "VASP 6.6.1, with our DFT code for the band gap and the permittivities, and pydefect 0.10.1 for the correction", "known_error": "Only two deep acceptors' levels were checked, which were 0.06 and 0.13 eV deeper than measured; it binds localised holes less deeply than our study in r²SCAN, by up to 2 eV in the widest gaps."}, "notes": ["Charges from +1 to −1 were calculated, in a supercell of 56 atoms whose images lie 10.1 Å apart. There, at one mean-value k-point, away from Γ, VASP relaxed nine defect structures with PBEsol, and then, with r²SCAN+rVV10, the best at each charge that the defect held. A relaxation stops, often at its first step in the second functional, once it is predicted to gain under 4 meV more in the first or 8 meV in the second, and that gain is counted. One that runs out of steps may have up to 50 meV left. The size correction (after Kumagai and Oba) uses a static permittivity of 14.7 to 16.5 by axis.", "Only the nearest neighbours are listed, so longer bonds may be left out.", "The remaining notes are on the crystal's structure and ground state.", "The gap in r²SCAN+rVV10 is typically 20 to 30% too narrow, by our tests."], "caution": "The crystal's structure or ground state is in some doubt; see the notes after the results.", "structure": {"cell": {"a": 19.129, "b": 6.564, "c": 12.688}, "sites": [["Sr", "8f", 0, 0.174, 0.1512], ["Sr", "16g", 0.1769, 0.1877, 0.8687], ["Al", "8d", 0.4153, 0, 0], ["As", "8f", 0, 0.2096, 0.3976], ["As", "16g", 0.1586, 0.2042, 0.6201]], "relaxed_in": "r²SCAN+rVV10", "starting_structure": "a measured one from the Crystallography Open Database"}, "values": {"host_band_gap_eV": 1.58, "stable_charges": [0, -1], "further_charges_may_be_stable": true, "transition_levels": [{"charges": "0/-1", "above_valence_band_eV": 0.1, "below_conduction_band_eV": 1.49}]}, "ground_state": {"method": "r²SCAN+rVV10", "program": "our DFT code", "energy_above_hull_meV_per_atom": 0, "magnetic_order": "none"}, "notes_on_the_results": {"notes": ["VASP then ran HSE06 on three of the defect's structures and on the perfect cell, with the atoms held. Those are the states that were stable in r²SCAN or might become so, and the hybrid hasn't tested any other charge. The valence-band top is the perfect cell's highest level, moved by r²SCAN's step from its k-point to the true top, and the gap of 1.6 eV is HSE06's by our DFT code.", "As the Fermi level rises through the gap, the defect's charge goes from 0 to −1. (0/−1) lies 0.10 eV above the valence-band top and 1.49 eV below the conduction-band bottom. No positive state was found to be stable in the gap (but no starting structure put a second hole into the first one's distortion).", "Counting from the valence-band top, the study from r²SCAN+rVV10's energies, in the same gap, has (0/−1) at 0.23 eV. That study's energy at a charge of 0 isn't plain r²SCAN's, whose self-interaction tends to spread a carrier. The trapped hole's energy is taken from its orbital, as calculated in the same structure without that carrier.", "At a charge of −1, it has 4 As at 2.60 Å and 2 Sr at 3.15 Å, where Al had 4 As at 2.48 Å and 2 Sr at 3.18 Å. At a charge of 0, with one unpaired electron and 70% of the atoms' spin on two As, it has 4 As at 2.56 to 2.59 Å, where Al had 4 As at 2.48 Å.", "The remaining notes are on the crystal's structure and ground state.", "Learned potentials relaxed some other structures of this formula and put them higher, and DFT didn't calculate them, so one may still be lower."]}, "run_times": {"this_property": ["Our DFT code, r²SCAN single point (28 atoms, 12 k-points): 18 s on 4 vCPUs (AMD EPYC).", "Our DFT code, r²SCAN single point (28 atoms, 48 k-points): 16 s on 16 vCPUs (AMD EPYC).", "Our DFT code, r²SCAN single point with band energies (28 atoms, 12 k-points, bands at 31 k-points): 17 s on 16 vCPUs (AMD EPYC).", "Our DFT code, r²SCAN single point with band energies (28 atoms, 12 k-points, bands at 4 k-points): 22 s on 4 vCPUs (AMD EPYC).", "Our DFT code, HSE06 single point (28 atoms, 12 k-points): 2.5 min on 32 vCPUs (AMD EPYC).", "Our DFT code, r²SCAN single point with band energies (28 atoms, 45 k-points, bands at 4 k-points): 46 s on 4 vCPUs (Intel Xeon 6975P-C).", "Our DFT code, r²SCAN DFPT Γ-point phonons, permittivity and Born charges with their ground state (28 atoms, 45 k-points, further k-points of its own for the field's response): 18 min on 16 vCPUs (AMD EPYC).", "pydefect, finite-size charge corrections, 14 runs: 2 to 3 s each on 4 vCPUs, summing to 31 s.", "Its runs, timed or not, include those on the perfect crystal, and the semilocal search for the defect's structures."]}}